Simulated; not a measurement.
{"formula": "CoZrF6", "space_group": "R-3", "property": "refractive index and optical absorption", "method": {"name": "r²SCAN+U by independent particles, moved to HSE06's gap, without excitons, local fields, phonons or spin–orbit coupling", "program": "dft", "known_error": "We have no test on magnets, and in our tests on 54 other crystals with direct gaps over 1.2 eV, it missed the refractive index measured below the gap by 3% on average."}, "notes": ["In a magnet one shift for all transitions is crude, and those within an ion's own shell, which colour many such crystals, are missing.", "The onsets share the error of HSE06's gap. In our tests on 44 magnetic insulators of 3d metals, HSE06 missed the measured gap, mostly an edge of absorption, by 0.7 eV on average, and was usually too wide.", "The remaining notes are on the crystal's structure and ground state.", "In our tests on five chlorides and bromides, the gap in r²SCAN with a U was up to 1.5 eV too narrow. We have tested no fluoride, whose gap may be several eV too narrow.", "r²SCAN+U can choose the wrong magnetic order, or give one to a crystal that really has none."], "caution": "Some of these results are doubtful; see the notes after them.", "values": {"refractive_index_at_long_wavelengths": 1.49, "electronic_permittivity": 2.21, "refractive_index_at_589_nm": 1.5, "birefringence_at_long_wavelengths": 0.001, "birefringence_at_589_nm": 0.001, "abbe_number": 62, "onset_of_direct_absorption_at_1_per_μm_eV": 6.01, "onset_above_band_gap_eV": 0.9, "onset_of_direct_absorption_at_10_per_μm_eV": 6.23, "direct_absorption_at_589_nm_per_μm": 0, "efficiency_of_an_ideal_solar_cell_0.5_μm_thick_by_direct_absorption_percent": 0.0}, "structure": {"cell": {"a": 5.483, "c": 13.909}, "sites": [["Co", "3a", 0, 0, 0], ["Zr", "3b", 0, 0, 0.5], ["F", "18f", -0.0773, 0.2589, 0.9169]], "relaxed_in": "r²SCAN+U (U = 2.3 eV on Co)", "starting_structure": "a calculated one from the Open Quantum Materials Database"}, "ground_state": {"method": "r²SCAN+U", "program": "dft", "energy_above_hull_meV_per_atom": 21, "magnetic_order": "antiferromagnetic"}, "notes_on_the_results": {"notes": ["Every transition is moved up by 1.11 eV, which makes the least direct gap 5.19 eV, as in HSE06. The band gap in HSE06 is 5.11 eV, and without phonons nothing is absorbed between the two.", "The transition across r²SCAN+U's least direct gap is forbidden or nearly so: its Kane energy 2|p|²/m is under 0.01 eV. No transition at that point up to 3.0 eV higher has a mean Kane energy of 1 eV.", "Direct absorption that is under 1 per μm, but can still matter in a thick piece, begins at the least direct gap of 5.19 eV.", "Some polarisation reaches 1 per μm at 5.21 eV, but from 5.26 to 6.00 eV none does, and only at 6.04 eV do they all. By axis, it is first reached at 6.01 eV across c and 5.21 eV along c. In between, the strongest absorption falls back to 0.00 per μm, at 5.41 eV.", "Up to 12 eV, the mean ε₂, smoothed by 0.1 eV, has 6 peaks, of which the lowest in energy and the most prominent are 0.61 at 6.3 eV, 0.66 at 7.3 eV, 3.9 at 9.4 eV and 1.9 at 11.2 eV.", "A weaker band lies below the main absorption, and the onset at 1 per μm may be either's.", "The remaining notes are on the crystal's structure and ground state.", "The crystal's relaxation moved far from the starting structure."]}, "run_times": {"this_property": ["HSE06 single point with band energies (16 atoms, 24 k-points, bands at 4 k-points, spin-polarised): 2.8 min on 16 vCPUs (Intel Xeon).", "r²SCAN+U single point with independent-particle optics (16 atoms, 200 k-points, 142 bands, k·p interpolation between the k-points, spin-polarised): 3.4 min on 16 vCPUs (Intel Xeon).", "r²SCAN+U single point with independent-particle optics (16 atoms, 200 k-points, 1 k-point for the optics, 49 empty bands, spin-polarised): 45 s on 16 vCPUs (AMD EPYC).", "Together these used 1.8 vCPU-hours."]}}